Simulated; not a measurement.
{"material": "amorphous Fe₆₉P₂₄Mo₇", "nominal_atomic_percent": {"Fe": 69.0, "Mo": 7.0, "P": 24.0}, "how_its_cells_were_made": "The learned potential PET-OMat-S 1.0 cooled 4 melts of about 100 atoms (starting temperature 1600 K) at 17 to 18 K/ps, with its pressure corrected to DFT's, to 45% of their starting temperature, and then to 300 K in a few ps. VASP, in r²SCAN at one k-point, with collinear spin from a ferromagnetic start, then relaxed each glass's atoms and volume at 0 K. So fast a quench leaves more disorder than a real glass has, and the composition may really crystallise or unmix.", "cell": "Number 2 of 4. One cell's values scatter about the glass's.", "atoms_in_the_cell": {"Fe": 69, "Mo": 7, "P": 24}, "structure": {"method": "A learned potential's quench, relaxed in r²SCAN by VASP.", "cubic_cell_side_angstrom": 10.637, "positions_angstrom": {"Fe": [[0.5, 5.71, 10.22], [5.05, 1.71, 10.06], [1.92, 3.72, 3.1], [9.73, 6.23, 8.3], [1.66, 6.95, 8.2], [7.76, 1.08, 10.19], [9.25, 0.27, 6.47], [3.5, 3.14, 1.11], [5.96, 6.08, 9.92], [0.93, 1.71, 4.35], [10.6, 8.1, 9.64], [8.69, 8.53, 8.13], [3.97, 9.64, 10.08], [6.0, 1.92, 1.6], [9.19, 6.43, 4.05], [5.73, 0.16, 8.47], [5.27, 4.18, 8.24], [1.03, 1.69, 9.02], [0.69, 8.05, 4.29], [3.19, 0.45, 8.31], [0.84, 4.32, 8.24], [4.34, 5.89, 1.29], [2.63, 7.48, 0.27], [4.87, 3.67, 3.51], [2.59, 10.55, 4.12], [1.32, 0.45, 6.59], [1.68, 1.26, 1.89], [6.94, 0.68, 5.68], [3.02, 5.31, 9.67], [6.4, 8.54, 9.39], [8.73, 5.23, 0.23], [4.77, 7.92, 5.77], [6.35, 4.46, 1.72], [6.68, 6.74, 7.38], [4.18, 6.78, 7.95], [3.03, 4.73, 7.12], [2.5, 6.63, 5.76], [6.97, 3.36, 10.28], [9.95, 0.14, 8.83], [3.93, 0.22, 1.54], [2.55, 6.39, 3.04], [2.3, 9.0, 2.18], [6.78, 9.08, 6.77], [9.73, 3.65, 4.15], [1.11, 4.0, 5.58], [7.19, 2.46, 3.57], [7.14, 4.81, 4.39], [0.23, 6.11, 6.2], [9.11, 0.98, 4.03], [9.14, 4.49, 6.5], [8.64, 3.0, 1.42], [8.83, 9.34, 0.36], [5.07, 5.45, 5.71], [4.43, 0.07, 6.11], [7.73, 4.96, 8.68], [3.19, 3.02, 8.99], [10.15, 1.25, 0.46], [2.57, 9.01, 6.46], [7.38, 9.86, 3.0], [5.65, 2.81, 5.66], [8.8, 9.08, 4.94], [10.3, 2.39, 7.0], [1.21, 3.32, 0.21], [10.59, 4.92, 2.08], [3.22, 2.3, 5.27], [6.23, 10.11, 0.82], [0.07, 8.55, 6.82], [5.17, 0.82, 3.79], [6.91, 7.33, 4.61]], "Mo": [[1.3, 9.96, 0.11], [7.16, 7.25, 1.55], [9.51, 3.22, 9.42], [10.48, 10.05, 2.5], [0.22, 7.49, 1.58], [4.84, 8.5, 2.82], [7.56, 2.35, 7.83]], "P": [[3.41, 1.92, 3.04], [1.96, 2.53, 7.13], [0.65, 5.72, 4.03], [2.08, 5.28, 1.18], [7.81, 10.54, 8.23], [0.04, 2.59, 2.32], [8.76, 7.18, 6.23], [8.93, 8.23, 2.79], [5.5, 6.14, 3.24], [2.76, 1.3, 10.5], [8.17, 7.15, 9.87], [8.38, 5.09, 2.46], [2.98, 8.29, 4.3], [0.2, 10.18, 4.91], [6.86, 4.49, 6.66], [4.86, 1.99, 7.6], [4.57, 9.03, 7.84], [5.0, 7.92, 0.44], [4.92, 4.13, 10.47], [6.0, 9.53, 4.69], [8.27, 0.77, 1.75], [3.16, 4.71, 4.72], [8.4, 2.43, 5.57], [1.35, 9.61, 8.37]]}}, "density": {"method": "The volume that VASP's r²SCAN gave after the learned potential's quench.", "known_error": "Against 31 measured amorphous metals it was 3% high on average, and its root-mean-square error in a change was 9%.", "g_per_cm3": 7.27}}